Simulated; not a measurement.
{"formula": "CuBe2Cl6", "space_group": "C2/c", "property": "magnetic ground state among collinear orders", "method": {"name": "r²SCAN+rVV10", "program": "dft", "known_error": "On insulators without a U in our tests, it told rightly whether a magnet has a net moment or is an antiferromagnet in 124 of 135, missed measured ordered moments by 0.4 μB on average, and gave an order to 9 of 22 that really have none. Its competing phases and elements may have used any of our builds. Put on one zero, their energies agreed within 0.13 meV per atom in nine of ten, but about one magnetic run in fifty ended in another state."}, "notes": ["The moments are spins alone, and a site's is that within a sphere whose radius is about 0.4 of its atom's shortest bond.", "A label such as Cl1 counts that element's sites, in the structure's order.", "Without a U, the gap in r²SCAN+rVV10 of a compound with moments on an open d shell can be several times too narrow."], "caution": "Some of these results are doubtful; see the notes after them.", "structure": {"cell": {"a": 11.761, "b": 10.422, "c": 6.653, "beta": 106.17}, "sites": [["Cu", "4e", 0, 0.0464, 0.25], ["Be", "8f", 0.2493, 0.0217, 0.2537], ["Cl", "8f", 0.1194, 0.1119, 0.6885], ["Cl", "8f", 0.1474, 0.1825, 0.2181], ["Cl", "8f", 0.1467, 0.4942, 0.9448]], "relaxed_in": "r²SCAN+rVV10", "starting_structure": "a calculated one from the Alexandria database"}, "values": {"magnetic_order": "antiferromagnetic", "kind_of_order_is_decided_in_this_method": true, "net_moment_μB_per_formula_unit": 0.0, "site_moments_μB": {"Cu": [0.55, -0.55], "Cl1": [0.08, -0.08], "Cl2": [0.06, -0.06]}, "list_of_orders": [{"order": "the ground state's order (spins opposed in all of the Cu–Cu pairs at 3.47 Å and none at 7.27 Å)", "energy_meV_per_magnetic_atom": -11.3}, {"order": "spins opposed in none of the Cu–Cu pairs at 3.47 Å and all at 7.27 Å", "energy_meV_per_magnetic_atom": -10.9}, {"order": "spins opposed in all of the Cu–Cu pairs at 3.47 Å and half at 7.27 Å", "energy_meV_per_magnetic_atom": -5.9}, {"order": "spins opposed in half of the Cu–Cu pairs at 3.47 Å and all at 7.27 Å", "energy_meV_per_magnetic_atom": -5.7}, {"order": "parallel spins", "energy_meV_per_magnetic_atom": 0}]}, "ground_state": {"method": "r²SCAN+rVV10", "program": "dft", "energy_above_hull_meV_per_atom": 48}, "notes_on_the_results": {"notes": ["By their coarse meshes of k-points, the list's energies can be several meV off.", "Spins are opposed in all of the Cu–Cu pairs at 3.46 Å. The spins form alternating (1 0 −1) layers, 3.2 Å apart.", "This is the lowest state found from 15 collinear starts. The list's distances and energies, per Cu, are from rougher runs with fewer k-points, on the structure relaxed from parallel spins. With the two compared states relaxed and with the full k-points, this state lies 11.9 meV per Cu below parallel spins. The list leaves out further states, from −5.7 up."]}}